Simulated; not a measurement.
{"formula": "Ba2FeN2", "space_group": "C2/m", "property": "magnetic ordering temperature, exchange couplings and magnons", "method": {"name": "r²SCAN linear response, with a classical Monte Carlo", "program": "The DFT code and UppASD 6.0.2", "known_error": "On insulators it came within a fifth of the measured ordering temperature for 10 of 16 in our first test, but within a quarter for only 3 of 11 in a second, where it gave 0.5 to 5 times the measured one."}, "notes": ["The spins are turned slightly, with all the electrons free to relax, and the energy is mapped on E = −Σ J e·e over pairs of unit vectors, so a positive J favours parallel spins.", "The magnons are from linear spin-wave theory without anisotropy.", "The response is on a k-mesh of 144 points, with 112 empty bands and a smearing of 0.05 eV.", "The Curie–Weiss temperature is much rougher than an ordering temperature, and can have the wrong sign where couplings compete.", "A coupling's neighbours are the number of such pairs that an atom of its first site has, on average.", "With the same couplings, quantum spins S would have mean-field and Curie–Weiss temperatures (S + 1)/S times as large as these classical ones.", "For Cr, Mn, Fe and Ni, r²SCAN's couplings are about 1.1 to 1.7 times too strong (judging by Alaei et al., arXiv:2504.15764). Classical spins order too low, which partly hides that in the temperature.", "The remaining notes are on the crystal's structure and ground state.", "r²SCAN can choose the wrong magnetic order, or give one to a crystal that really has none.", "r²SCAN puts the magnetic metals Cr, Fe and Co too low in energy beside many of their compounds, so this crystal's energy above the hull may be too high."], "caution": "Some of these results are doubtful; see the notes after them.", "values": {"neel_temperature_K": 67, "mean_field_temperature_K": 1290, "curie_weiss_temperature_K": -1280, "model_keeps_the_order": true, "magnon_bandwidth_meV": 76, "fastest_magnon_speed_km_per_s": 40, "slowest_magnon_speed_km_per_s": 17, "mean_spins_with_what_they_induce_μB": {"Fe": 3.05}, "chief_couplings": [{"pair": "Fe–Fe", "distance_Å": 2.4, "neighbours": 1, "spins": "opposed", "J_meV": -322.9}, {"pair": "Fe–Fe", "distance_Å": 5.42, "neighbours": 2, "spins": "opposed", "J_meV": -0.8}, {"pair": "Fe–Fe", "distance_Å": 5.69, "neighbours": 2, "spins": "parallel", "J_meV": 1.6}, {"pair": "Fe–Fe", "distance_Å": 7.22, "neighbours": 1, "spins": "opposed", "J_meV": -3.9}]}, "structure": {"cell": {"a": 11.953, "b": 5.692, "c": 7.747, "beta": 126.61}, "sites": [["Ba", "4i", 0.0596, 0, 0.2939], ["Ba", "4i", 0.3147, 0, 0.9107], ["Fe", "4i", 0.3755, 0, 0.3698], ["N", "4i", 0.1929, 0, 0.1187], ["N", "4i", 0.4824, 0, 0.6699]], "relaxed_in": "r²SCAN", "starting_structure": "a calculated one from the Alexandria database"}, "ground_state": {"method": "r²SCAN", "program": "dft", "energy_above_hull_meV_per_atom": 43, "magnetic_order": "antiferromagnetic"}, "notes_on_the_results": {"notes": ["In this calculation it is an insulator, with a gap of 0.30 eV. That is judged on a k-mesh, between whose points so narrow a gap may close.", "All of one atom's couplings add up to: Fe +334 meV. In such a sum each counts as positive where it favours this order. The model fades them out between 7 and 14 Å, and each sum is of the faded ones, though the chief couplings are given whole. In the model, parallel spins lie 332 meV per spin above this order, with the structure held.", "In the model this order is stable against every small turn, so no spiral, canting or other order lies lower.", "The remaining notes are on the crystal's structure and ground state.", "Calculated moments can open a gap as narrow as this crystal's in one that is really a metal, as r²SCAN's do in TaSe₂, though a real gap may also be wider."]}, "run_times": {"this_property": ["r²SCAN single point (10 atoms, 75 k-points, spin-polarised, light settings): 15 s on 4 vCPUs (AMD EPYC).", "r²SCAN single point with exchange couplings (10 atoms, 144 k-points, spin-polarised): 4.5 min on 16 vCPUs (AMD EPYC).", "UppASD, classical Heisenberg Monte Carlo temperature scan with the model's ground state and spin waves (2 spins and 110 couplings per cell, supercells of some thousands of spins): 25 s on 16 vCPUs (AMD EPYC).", "Together these used 80 vCPU-minutes."]}}